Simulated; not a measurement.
{"formula": "Sr3Al2TiO9", "space_group": "P-3m1", "property": "optical response and colour of a metal", "method": {"name": "r²SCAN", "program": "dft", "known_error": "In our tests on 21 metals, its reflectance near 633 nm missed the measured one by 4 percentage points in the median, but by 19 to 28 in copper, TiN and AuAl₂, and in an earlier test by 38 in VN."}, "notes": ["The spectrum is that of independent particles, without local fields or spin–orbit coupling. The free electrons' damping isn't calculated, but taken as 0.1 eV. The transitions between bands are smeared by 0.1 eV, and their lifetimes, which would smooth peaks and dips, are left out.", "A reflectance is a flat surface's at normal incidence, and the colour is that of its mirror reflection in daylight. They and ε are means over polarisations. The film is free-standing and has that mean ε, and the sunlight is AM1.5G. The sphere is far smaller than the wavelength, and a value for a range is a mean over photon energy. The dip is the lowest clear local minimum from 390 to 750 nm, and its place is only rough.", "These are the figures of the magnetic order that is given, and can change much with that order. The plasma energy and colour can be far off if the moments are false.", "The lowest plasmon is taken as the first energy at which ε₁ rises through zero with an ε₂ under 2, or under 5 if that zero is sharp. The strongest peak of energy loss can lie far higher.", "The remaining notes are on the crystal's structure and ground state.", "r²SCAN can give a metal moments that are too large, or that the real one lacks, and can choose the wrong order."], "caution": "The crystal's structure or ground state is in some doubt; see the notes after the results.", "structure": {"cell": {"a": 5.424, "c": 6.646}, "sites": [["Sr", "1a", 0, 0, 0], ["Sr", "2d", "1/3", "2/3", 0.3325], ["Al", "2d", "1/3", "2/3", 0.8362], ["Ti", "1b", 0, 0, 0.5], ["O", "3e", 0.5, 0, 0], ["O", "6i", 0.1691, 0.8309, 0.6701]], "relaxed_in": "r²SCAN", "starting_structure": "a calculated one from the Alexandria database"}, "values": {"unscreened_plasma_energy_of_free_electrons_eV": 2.11, "least_unscreened_plasma_energy_over_polarisations_eV": 1.85, "polarisation_of_plasmon_and_onset": "across c", "lowest_plasmon_eV": 1.46, "interband_onset_eV": null, "width_of_clear_window_above_plasmon_eV": 2.48, "reflectance_percent": {"450 nm": 7, "550 nm": 4, "633 nm": 4, "650 nm": 3}, "permittivity_at_633_nm": {"ε1": 1.7, "ε2": 0.76}, "dip_in_reflectance": {"wavelength_nm": 700, "reflectance_percent": 2}, "interband_ε2": {"0.5 eV": 16, "0.75 eV": 3.9, "1 eV": 1.1, "1.25 eV": 0.33, "1.5 eV": 0.34, "2 eV": 0.71, "3 eV": 0.24, "5 eV": 2.7}, "colour_CIELAB": {"L*": 25, "a*": 2, "b*": -11, "C*": 11}, "sunlight_absorbed_by_an_opaque_piece_percent": 69, "daylight_through_a_10_nm_film_percent": 93, "width_of_hyperbolic_range_eV": 0.0, "absorption_of_a_small_sphere_in_water_um2_per_um3": {"400 to 700 nm": 3.4, "700 to 1350 nm": 28}, "mean_interband_ε2_from_800_to_2500_nm": 2.8}, "ground_state": {"method": "r²SCAN", "program": "dft", "energy_above_hull_meV_per_atom": 59, "magnetic_order": "ferromagnetic", "kind_of_order_is_decided_in_this_method": false}, "notes_on_the_results": {"notes": ["The free electrons' plasma energy is 2.11 eV (2.2 across c and 1.9 along c). The plasmon is given for light polarised across c, where the crystal conducts best. With the transitions between bands, the lowest plasmon lies at 1.46 eV, where that polarisation's ε₁ rises through zero and ε₂, with the free electrons' part, is 0.43. By axis, the lowest plasmons are: 1.46 eV across c and 1.49 eV along c.", "Up to 8 eV, the mean ε₂ of the transitions between bands has local peaks of 0.71 at 2.0 eV, 4.0 at 4.6 eV and 2.0 at 7.4 eV. For light polarised across c, the ε₂ of the transitions between bands is already over 1 at 0.3 eV, the lowest energy that is looked at, so no onset is given. But it falls under 1 higher up. Counting only energies below 5 eV, it stays there longest from 1.03 eV, and that stretch ends at 3.94 eV. It stays under 1 from the plasmon up to 3.94 eV, which is a clear window of 2.48 eV.", "At 633 nm, depending on the polarisation, it reflects 5% across c and 2% along c, a contrast of 3 points.", "Between 0.5 and 5 eV, a small sphere of it in water absorbs with its most prominent peak at 1.15 eV, where its cross-section for each volume is 136 μm² per μm³ and ε is −3.8 + 0.76i for the polarisation that absorbs most. The sphere's plasmon needs ε₁ near −3.5 and a small ε₂.", "The remaining notes are on the crystal's structure and ground state.", "The magnetic order is undecided, since the lowest states are too close to rank with confidence.", "The ground state's Fermi level lies about 0.7 eV below a gap of about 3.1 eV, with 2 holes between them for every 15 atoms. The crystal's carriers and moments are those of holes in its anions' p bands. A functional without exact exchange spreads such holes too far, and so can a hybrid on the same symmetric structure. A real crystal would probably trap them, on single anions or in bonds between two, and not be a magnetic metal."]}, "run_times": {"this_property": ["r²SCAN single point with independent-particle optics (15 atoms, 486 k-points, 128 bands, k·p interpolation between the k-points, spin-polarised): 58 s on 16 vCPUs (AMD EPYC)."]}}